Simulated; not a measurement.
{"subject": "Diffusion of H as an interstitial, at charge +1, along the (120) twin boundary of HfO2 (monoclinic)", "series": ["Interstitials diffusing along the (120) twin boundary of HfO2 (monoclinic), in which the moving element or its charge changes", "Diffusion of H as an interstitial, at charge +1, along grain boundaries of HfO2 (monoclinic), in which the boundary changes"], "method": "Plane-wave PAW r²SCAN, at a cutoff of 540 eV, with no spin–orbit coupling, zero-point energy, tunnelling or entropy. The periodic cell has 312 sites and one defect, 10.6 Å from its images. Its size is fixed, as are the atoms at its second boundary, 16.2 Å away on one side and 13.8 Å on the other side. The perfect crystal's cell has 240 sites, and meshes that are about as dense. A learned potential proposed the defect's forms and the hops between them, some of several atoms at once, within about 4.5 Å of the boundary. An optimiser of ours then relaxed on r²SCAN's forces the forms that might be lowest, and the forms and saddles of the lowest routes, aiming at 0.03 eV/Å, on 2 k-points and with a Gaussian smearing of 0.01 eV. Those runs had no spin. For some lesser hop it found only a path that stays under the route's top, and no saddle. Hops in which atoms pass from site to site in a ring round the cell were left out. Each relaxed hop was traced from end to end, in steps that move no atom by more than about 0.7 Å, so a short one may have no points but its ends and its top. No frequencies were calculated. Each energy is a single point on 2 k-points, with a search for lower electronic states, extrapolated from a smearing of 0.01 eV. In the hybrids that search is the program's lighter one. The other methods are such single points on r²SCAN's deciding structures, on 2 k-points, scaled to their own volume of HfO2: HSE06 (510 eV, lengths × 1), DD-PBE0 (510 eV, lengths × 1.001) and PBEsol (510 eV, lengths × 0.9974). Lengths, charges and moments are r²SCAN's. DD-PBE0 is a dielectric-dependent hybrid, whose share of exact exchange, 0.22, is one over r²SCAN's electronic permittivity of the host. The cell's charge is fixed, on a uniform background, with no correction for its images. Levels are means over the k-points, counted from the perfect crystal's valence edge. One with little share near the defect is the host's. The cell's charge bends the bands, and so shifts them by tenths of an eV or more. A route is a chain of hops that carries H on without end, at least partly along the named direction, and its migration barrier is its highest point over that defect's lowest form. Each migration barrier counts from the lowest state in its own cell, so where the boundary binds the mover it can have a higher one than the crystal and still carry more.", "known_errors": "In random cases with a gap, a second search, twice as hard and on another potential, changed the easiest direction's value by 0.14 eV on average (10% of the mean value), and by over 0.1 eV in 2 of 12, and the other direction's by 0.05 eV on average (3% of the mean value), and by over 0.1 eV in 1 of 10. In tests, mostly of metals' grain boundaries, a new search in a cell of about twice the area changed the easiest direction's value by 0.15 eV on average (8% of the mean value), and by over 0.1 eV in 7 of 12, and the other direction's by 0.13 eV on average (6% of the mean value), and by over 0.1 eV in 3 of 11. One ordered boundary or interface at 0 K isn't a real one, which is more disordered and has many routes.", "lab_check": "This sort missed its lab check, of migration barriers in oxides. The mean error of r²SCAN was 2.69 eV for 6 measured activation energies, none in HfO₂ (75% of their size, with all of ours too low). Differences between movers in one oxide were off by 2.33 eV, or 166% of their measured size. A measured one can include the cost of forming the defect, which a migration barrier doesn't.", "clean_boundary": {"method": "r²SCAN", "crystal": "monoclinic", "disorientation_deg": 54.37, "energy_J_m2": 1.531, "excess_volume_A": 0.02, "work_of_separation_J_m2": 1.97, "roomiest_hole_radius_A": 2.23, "roomiest_hole_radius_in_the_bulk_A": 2.03, "repeat_in_coincidence_cells": 1, "found_by": "A search of 2,452 trials on interatomic potentials, ranked by the learned PET-MAD, varied the grains' slide, the boundary's number of atoms and its repeat, at the crystal's composition. r²SCAN relaxed the lowest candidates, and this is the lowest of those that ended soundly, or the simplest that ties with it."}, "gap_of_the_perfect_crystal_eV": {"r²SCAN": 4.59, "HSE06": 5.68, "DD-PBE0": 6.15, "PBEsol": 4.0}, "doubts": ["Some of these results are doubtful; see the notes after them."], "in_the_perfect_crystal": [{"defect": "H as an interstitial", "searched": {"PET-MAD": {"starts": 88, "forms": 6, "paths": 72}, "r²SCAN": {"forms": 5, "paths": 2}}, "forms": [{"form": "A", "H": {"neighbours_A": {"O": [0.98]}, "next_atom_beyond_those_A": 1.94, "Voronoi_volume_A3": 8.5, "Bader_charge_e": 0.59}, "levels": {"r²SCAN": {"highest_filled": {"eV": 0.03, "share_near_the_defect": 0.03}, "lowest_empty": {"eV": 4.73, "share_near_the_defect": 0.13}}, "HSE06": {"highest_filled": {"eV": 0.04, "share_near_the_defect": 0.03}, "lowest_empty": {"eV": 5.85, "share_near_the_defect": 0.13}}}, "over_the_lowest_form_eV": {"r²SCAN": 0.0}}, {"form": "B", "H": {"neighbours_A": {"O": [0.97]}, "next_atom_beyond_those_A": 2.08, "Voronoi_volume_A3": 8.5, "Bader_charge_e": 0.59}, "levels": {"r²SCAN": {"highest_filled": {"eV": 0.03, "share_near_the_defect": 0.03}, "lowest_empty": {"eV": 4.74, "share_near_the_defect": 0.09}}}, "over_the_lowest_form_eV": {"r²SCAN": 0.07}}], "main_hops": [{"hop": 1, "between_forms": ["A", "B"], "atoms_that_move_A": [["H", 2.07]], "H_at_the_top": {"neighbours_A": {"O": [1.19, 1.25]}, "next_atom_beyond_those_A": 2.12, "Voronoi_volume_A3": 7.7, "Bader_charge_e": 0.59}, "levels": {"r²SCAN": {"highest_filled": {"eV": 0.03, "share_near_the_defect": 0.05}, "lowest_empty": {"eV": 4.74, "share_near_the_defect": 0.13}}}, "top_over_its_two_ends_eV": {"r²SCAN": [0.41, 0.35]}, "top_over_the_lowest_form_eV": {"r²SCAN": 0.41}}, {"hop": 2, "between_forms": ["A", "B"], "atoms_that_move_A": [["H", 2.32]], "H_at_the_top": {"neighbours_A": {"O": [0.98]}, "next_atom_beyond_those_A": 1.95, "Voronoi_volume_A3": 7.6, "Bader_charge_e": 0.6}, "levels": {"r²SCAN": {"highest_filled": {"eV": 0.03, "share_near_the_defect": 0.05}, "lowest_empty": {"eV": 4.73, "share_near_the_defect": 0.18}}, "HSE06": {"highest_filled": {"eV": 0.04, "share_near_the_defect": 0.05}, "lowest_empty": {"eV": 5.85, "share_near_the_defect": 0.18}}}, "top_over_its_two_ends_eV": {"r²SCAN": [0.53, 0.46]}, "top_over_the_lowest_form_eV": {"r²SCAN": 0.53}}], "lowest_route_in_any_direction": {"hops_in_a_repeat": 4, "repeat_A": 5.29, "highest_hop": 2, "migration_barrier_eV": {"r²SCAN": 0.53, "HSE06": 0.53, "DD-PBE0": 0.53, "PBEsol": 0.51}}}], "at_the_boundary": [{"defect": "H as an interstitial", "searched": {"PET-MAD": {"starts": 252, "forms": 72, "paths": 148}, "r²SCAN": {"forms": 39, "paths": 19, "further_tops_looked_at": 23}}, "forms": [{"form": "A", "H": {"height_A": 1.5, "neighbours_A": {"O": [0.99]}, "next_atom_beyond_those_A": 1.63, "Voronoi_volume_A3": 8.5, "Bader_charge_e": 0.64}, "atoms_between_sites": ["H", "Hf"], "host_atoms_well_off_their_sites": 1, "levels": {"r²SCAN": {"highest_filled": {"eV": -0.05, "share_near_the_defect": 0.01}, "lowest_empty": {"eV": 4.4, "share_near_the_defect": 0.1}}, "HSE06": {"highest_filled": {"eV": -0.06, "share_near_the_defect": 0.01}, "lowest_empty": {"eV": 5.49, "share_near_the_defect": 0.1}}}, "over_the_lowest_form_eV": {"r²SCAN": 0.0}}, {"form": "B", "H": {"height_A": 1.76, "neighbours_A": {"O": [0.99]}, "next_atom_beyond_those_A": 1.67, "Voronoi_volume_A3": 8.2, "Bader_charge_e": 0.63}, "levels": {"r²SCAN": {"highest_filled": {"eV": -0.05, "share_near_the_defect": 0.0}, "lowest_empty": {"eV": 4.37, "share_near_the_defect": 0.15}}}, "over_the_lowest_form_eV": {"r²SCAN": 0.07}}, {"form": "C", "H": {"height_A": 1.67, "neighbours_A": {"O": [0.99]}, "next_atom_beyond_those_A": 1.65, "Voronoi_volume_A3": 8.2, "Bader_charge_e": 0.64}, "levels": {"r²SCAN": {"highest_filled": {"eV": -0.05, "share_near_the_defect": 0.0}, "lowest_empty": {"eV": 4.37, "share_near_the_defect": 0.16}}}, "over_the_lowest_form_eV": {"r²SCAN": 0.07}}, {"form": "D", "H": {"height_A": 3.7, "neighbours_A": {"O": [1.0]}, "next_atom_beyond_those_A": 1.8, "Voronoi_volume_A3": 7.7, "Bader_charge_e": 0.61}, "levels": {"r²SCAN": {"highest_filled": {"eV": -0.03, "share_near_the_defect": 0.0}, "lowest_empty": {"eV": 4.36, "share_near_the_defect": 0.16}}}, "over_the_lowest_form_eV": {"r²SCAN": 0.43}}, {"form": "E", "H": {"height_A": 2.96, "neighbours_A": {"O": [0.98]}, "next_atom_beyond_those_A": 2.04, "Voronoi_volume_A3": 8.7, "Bader_charge_e": 0.6}, "levels": {"r²SCAN": {"highest_filled": {"eV": -0.03, "share_near_the_defect": 0.0}, "lowest_empty": {"eV": 4.42, "share_near_the_defect": 0.17}}}, "over_the_lowest_form_eV": {"r²SCAN": 0.57}}, {"form": "F", "H": {"height_A": 1.98, "neighbours_A": {"O": [0.97]}, "next_atom_beyond_those_A": 1.95, "Voronoi_volume_A3": 7.8, "Bader_charge_e": 0.6}, "levels": {"r²SCAN": {"highest_filled": {"eV": -0.03, "share_near_the_defect": 0.0}, "lowest_empty": {"eV": 4.4, "share_near_the_defect": 0.16}}}, "over_the_lowest_form_eV": {"r²SCAN": 0.58}}, {"form": "G", "H": {"height_A": 4.78, "neighbours_A": {"O": [0.97]}, "next_atom_beyond_those_A": 2.15, "Voronoi_volume_A3": 8.8, "Bader_charge_e": 0.58}, "levels": {"r²SCAN": {"highest_filled": {"eV": -0.02, "share_near_the_defect": 0.0}, "lowest_empty": {"eV": 4.44, "share_near_the_defect": 0.09}}}, "over_the_lowest_form_eV": {"r²SCAN": 0.67}}, {"form": "H", "H": {"height_A": 3.03, "neighbours_A": {"O": [0.97]}, "next_atom_beyond_those_A": 1.95, "Voronoi_volume_A3": 8.5, "Bader_charge_e": 0.58}, "levels": {"r²SCAN": {"highest_filled": {"eV": -0.01, "share_near_the_defect": 0.0}, "lowest_empty": {"eV": 4.41, "share_near_the_defect": 0.15}}}, "over_the_lowest_form_eV": {"r²SCAN": 0.73}}, {"form": "I", "H": {"height_A": 4.26, "neighbours_A": {"O": [0.98]}, "next_atom_beyond_those_A": 1.97, "Voronoi_volume_A3": 8.7, "Bader_charge_e": 0.59}, "levels": {"r²SCAN": {"highest_filled": {"eV": -0.03, "share_near_the_defect": 0.0}, "lowest_empty": {"eV": 4.37, "share_near_the_defect": 0.17}}}, "over_the_lowest_form_eV": {"r²SCAN": 0.78}}, {"form": "J", "H": {"height_A": 3.92, "neighbours_A": {"O": [0.98]}, "next_atom_beyond_those_A": 1.84, "Voronoi_volume_A3": 8.4, "Bader_charge_e": 0.6}, "levels": {"r²SCAN": {"highest_filled": {"eV": -0.04, "share_near_the_defect": 0.0}, "lowest_empty": {"eV": 4.38, "share_near_the_defect": 0.08}}}, "over_the_lowest_form_eV": {"r²SCAN": 0.93}}, {"form": "K", "H": {"height_A": 0.42, "neighbours_A": {"O": [1.03, 1.46]}, "next_atom_beyond_those_A": 2.38, "Voronoi_volume_A3": 9.0, "Bader_charge_e": 0.63}, "levels": {"r²SCAN": {"highest_filled": {"eV": -0.02, "share_near_the_defect": 0.01}, "lowest_empty": {"eV": 4.31, "share_near_the_defect": 0.36}}}, "over_the_lowest_form_eV": {"r²SCAN": 1.08}}, {"form": "L", "H": {"height_A": 0.62, "neighbours_A": {"O": [1.01]}, "next_atom_beyond_those_A": 1.56, "Voronoi_volume_A3": 8.7, "Bader_charge_e": 0.62}, "levels": {"r²SCAN": {"highest_filled": {"eV": -0.04, "share_near_the_defect": 0.0}, "lowest_empty": {"eV": 4.31, "share_near_the_defect": 0.43}}}, "over_the_lowest_form_eV": {"r²SCAN": 1.15}}], "main_hops": [{"hop": 1, "between_forms": ["E", "I"], "atoms_that_move_A": [["H", 2.49]], "H_at_the_top": {"height_A": 3.6, "neighbours_A": {"O": [0.98]}, "next_atom_beyond_those_A": 1.88, "Voronoi_volume_A3": 8.8, "Bader_charge_e": 0.58}, "levels": {"r²SCAN": {"highest_filled": {"eV": -0.03, "share_near_the_defect": 0.0}, "lowest_empty": {"eV": 4.42, "share_near_the_defect": 0.15}}}, "top_over_its_two_ends_eV": {"r²SCAN": [0.48, 0.27]}, "top_over_the_lowest_form_eV": {"r²SCAN": 1.05}}, {"hop": 2, "between_forms": ["E", "J"], "atoms_that_move_A": [["H", 2.54]], "H_at_the_top": {"height_A": 3.49, "neighbours_A": {"O": [0.98]}, "next_atom_beyond_those_A": 1.98, "Voronoi_volume_A3": 7.5, "Bader_charge_e": 0.6}, "levels": {"r²SCAN": {"highest_filled": {"eV": -0.04, "share_near_the_defect": 0.0}, "lowest_empty": {"eV": 4.36, "share_near_the_defect": 0.18}}}, "top_over_its_two_ends_eV": {"r²SCAN": [0.54, 0.18]}, "top_over_the_lowest_form_eV": {"r²SCAN": 1.11}}, {"hop": 3, "between_forms": ["J", "G"], "atoms_that_move_A": [["H", 0.91]], "H_at_the_top": {"height_A": 4.21, "neighbours_A": {"O": [1.22, 1.25]}, "next_atom_beyond_those_A": 2.11, "Voronoi_volume_A3": 7.8, "Bader_charge_e": 0.6}, "levels": {"r²SCAN": {"highest_filled": {"eV": -0.02, "share_near_the_defect": 0.0}, "lowest_empty": {"eV": 4.4, "share_near_the_defect": 0.07}}, "HSE06": {"highest_filled": {"eV": -0.02, "share_near_the_defect": 0.0}, "lowest_empty": {"eV": 5.5, "share_near_the_defect": 0.07}}}, "top_over_its_two_ends_eV": {"r²SCAN": [0.21, 0.47]}, "top_over_the_lowest_form_eV": {"r²SCAN": 1.15}}, {"hop": 4, "between_forms": ["G", "I"], "atoms_that_move_A": [["H", 2.51]], "H_at_the_top": {"height_A": 5.41, "neighbours_A": {"O": [1.21, 1.25]}, "next_atom_beyond_those_A": 2.12, "Voronoi_volume_A3": 7.9, "Bader_charge_e": 0.59}, "levels": {"r²SCAN": {"highest_filled": {"eV": -0.01, "share_near_the_defect": 0.0}, "lowest_empty": {"eV": 4.48, "share_near_the_defect": 0.1}}, "HSE06": {"highest_filled": {"eV": -0.01, "share_near_the_defect": 0.0}, "lowest_empty": {"eV": 5.58, "share_near_the_defect": 0.1}}}, "top_over_its_two_ends_eV": {"r²SCAN": [0.48, 0.37]}, "top_over_the_lowest_form_eV": {"r²SCAN": 1.15}}, {"hop": 5, "between_forms": ["F", "D"], "atoms_that_move_A": [["H", 2.34]], "H_at_the_top": {"height_A": 2.8, "neighbours_A": {"O": [0.99]}, "next_atom_beyond_those_A": 1.77, "Voronoi_volume_A3": 7.2, "Bader_charge_e": 0.61}, "levels": {"r²SCAN": {"highest_filled": {"eV": -0.03, "share_near_the_defect": 0.0}, "lowest_empty": {"eV": 4.4, "share_near_the_defect": 0.19}}}, "top_over_its_two_ends_eV": {"r²SCAN": [0.58, 0.73]}, "top_over_the_lowest_form_eV": {"r²SCAN": 1.16}}, {"hop": 6, "between_forms": ["D", "H"], "atoms_that_move_A": [["H", 3.34]], "H_at_the_top": {"height_A": 3.35, "neighbours_A": {"O": [1.22, 1.24]}, "next_atom_beyond_those_A": 2.03, "Voronoi_volume_A3": 7.0, "Bader_charge_e": 0.6}, "levels": {"r²SCAN": {"highest_filled": {"eV": -0.02, "share_near_the_defect": 0.0}, "lowest_empty": {"eV": 4.4, "share_near_the_defect": 0.23}}}, "top_over_its_two_ends_eV": {"r²SCAN": [0.84, 0.53]}, "top_over_the_lowest_form_eV": {"r²SCAN": 1.26}}, {"hop": 7, "between_forms": ["B", "K"], "atoms_that_move_A": [["H", 2.81]], "H_at_the_top": {"height_A": 0.31, "neighbours_A": {"O": [0.97]}, "next_atom_beyond_those_A": 2.17, "Voronoi_volume_A3": 9.2, "Bader_charge_e": 0.58}, "levels": {"r²SCAN": {"highest_filled": {"eV": -0.05, "share_near_the_defect": 0.01}, "lowest_empty": {"eV": 4.32, "share_near_the_defect": 0.47}}, "HSE06": {"highest_filled": {"eV": -0.06, "share_near_the_defect": 0.0}, "lowest_empty": {"eV": 5.41, "share_near_the_defect": 0.46}}}, "top_over_its_two_ends_eV": {"r²SCAN": [1.23, 0.22]}, "top_over_the_lowest_form_eV": {"r²SCAN": 1.3}}, {"hop": 8, "between_forms": ["C", "L"], "atoms_that_move_A": [["H", 2.91]], "H_at_the_top": {"height_A": 0.27, "neighbours_A": {"O": [0.97]}, "next_atom_beyond_those_A": 2.14, "Voronoi_volume_A3": 9.2, "Bader_charge_e": 0.57}, "levels": {"r²SCAN": {"highest_filled": {"eV": -0.05, "share_near_the_defect": 0.0}, "lowest_empty": {"eV": 4.32, "share_near_the_defect": 0.45}}, "HSE06": {"highest_filled": {"eV": -0.05, "share_near_the_defect": 0.0}, "lowest_empty": {"eV": 5.41, "share_near_the_defect": 0.44}}}, "top_over_its_two_ends_eV": {"r²SCAN": [1.28, 0.2]}, "top_over_the_lowest_form_eV": {"r²SCAN": 1.35}}], "lowest_route_along_[001]": {"hops_in_a_repeat": 4, "repeat_A": {"[001]": 5.3, "normal to [001]": 0.0}, "highest_hop": 4, "migration_barrier_eV": {"r²SCAN": 1.15, "HSE06": 1.2, "DD-PBE0": 1.19, "PBEsol": 1.02}}, "lowest_route_along_the_normal_to_[001]": {"hops_in_a_repeat": 13, "repeat_A": {"[001]": 3.61, "normal to [001]": 11.34}, "highest_hop": 8, "migration_barrier_eV": {"r²SCAN": 1.35, "HSE06": 1.43, "DD-PBE0": 1.42, "PBEsol": 1.32}}}], "result": {"in the perfect crystal": {"migration_barrier_eV": {"r²SCAN": 0.53, "HSE06": 0.53, "DD-PBE0": 0.53, "PBEsol": 0.51}}, "along [001]": {"migration_barrier_eV": {"r²SCAN": 1.15, "HSE06": 1.2, "DD-PBE0": 1.19, "PBEsol": 1.02}}, "along the normal to [001]": {"migration_barrier_eV": {"r²SCAN": 1.35, "HSE06": 1.43, "DD-PBE0": 1.42, "PBEsol": 1.32}}, "easiest_direction_less_the_perfect_crystal_eV": {"r²SCAN": 0.62, "HSE06": 0.67, "DD-PBE0": 0.67, "PBEsol": 0.52}, "agreement": "The methods agree on the sign. In r²SCAN, HSE06, DD-PBE0 and PBEsol the migration barrier is higher along the boundary. They span 0.15 eV, or 22% of the largest. A charged cell gives no segregation energy, so this doesn't say whether the boundary carries more or less than the crystal. A barrier can be higher only because the defect is bound.", "log10_rates": {"about": "The common logarithm of (kT/h) exp(−E/kT), per second, with that migration barrier as E. The prefactor is assumed, and entropies and correlation are left out, so it may be off by a few powers of ten. It's for a defect that is already there.", "at_400_C": {"easiest direction": {"r²SCAN": 4.5, "HSE06": 4.2, "DD-PBE0": 4.2, "PBEsol": 5.5, "spread": 1.3}, "perfect crystal": {"r²SCAN": 9.2, "HSE06": 9.2, "DD-PBE0": 9.2, "PBEsol": 9.3, "spread": 0.1}}, "at_1000_C": {"easiest direction": {"r²SCAN": 8.9, "HSE06": 8.7, "DD-PBE0": 8.7, "PBEsol": 9.4, "spread": 0.7}, "perfect crystal": {"r²SCAN": 11.3, "HSE06": 11.3, "DD-PBE0": 11.3, "PBEsol": 11.4, "spread": 0.1}}}}, "structures": {"of": "H as an interstitial, at the boundary, relaxed in r²SCAN", "cell_A": [[10.5898, 0.0, 0.0], [3.612, 11.3405, 0.0], [-0.8405, 4.4799, 29.9978]], "boundary_at_z_A": 15.0, "symbols": "O O Hf Hf Hf Hf O O O O Hf O Hf O O Hf O Hf O O O O Hf Hf Hf Hf O O O O Hf O Hf O O Hf O Hf O O O O O O Hf O Hf O O Hf O Hf O O O O Hf O Hf O O Hf O Hf O O O O Hf O Hf O O Hf O Hf O O O O Hf O Hf O O Hf O Hf O O O O Hf O Hf O O Hf O Hf O O O O Hf Hf O O O O Hf O Hf O O Hf O Hf O O O O Hf Hf O O O O Hf O Hf O O Hf O Hf O O O O Hf O Hf O O Hf O Hf O O O O Hf O Hf O O Hf O Hf O O O O Hf O Hf O O Hf O Hf O O O O O O O O Hf O Hf O O Hf O Hf O O O O Hf O Hf O O Hf O Hf O O O O Hf O Hf O O Hf O Hf O O O O Hf O Hf O O Hf O Hf O O O O Hf O Hf O O Hf O Hf O O O O Hf Hf O O O O Hf O Hf O O Hf O Hf O O O O Hf Hf O O O O Hf O Hf O O Hf O Hf O O O O Hf O Hf O O Hf O Hf O O O O Hf O Hf O O Hf O Hf O O O O Hf O Hf O O Hf O Hf O O O O H", "lowest_form_A": [[2.01, 7.08, 0.16], [3.77, 0.3, 0.28], [0.46, 10.35, 0.44], [4.08, 4.26, 0.66], [-0.24, 14.4, 26.97], [3.11, 9.18, 27.17], [-0.56, 10.45, 27.31], [-0.64, 5.9, 27.46], [2.04, 5.28, 27.78], [1.98, 10.88, 27.85], [3.9, 4.42, 28.61], [-1.56, 14.29, 28.65], [0.79, 6.76, 28.68], [1.05, 13.99, 28.79], [-0.76, 8.33, 28.82], [2.59, 12.42, 28.95], [1.92, 8.63, 28.96], [0.41, 10.09, 28.98], [0.17, 5.19, 29.76], [-1.45, 10.94, 29.84], [7.3, 7.08, 0.16], [9.06, 0.3, 0.28], [5.76, 10.35, 0.44], [9.38, 4.26, 0.66], [5.06, 14.4, 26.97], [8.4, 9.18, 27.17], [4.74, 10.45, 27.31], [4.65, 5.9, 27.46], [7.33, 5.28, 27.78], [7.27, 10.88, 27.85], [9.2, 4.42, 28.61], [3.73, 14.29, 28.65], [6.08, 6.76, 28.68], [6.34, 13.99, 28.79], [4.54, 8.33, 28.82], [7.89, 12.42, 28.95], [7.22, 8.63, 28.96], [5.71, 10.09, 28.98], [5.46, 5.19, 29.76], [3.85, 10.94, 29.84], [2.59, 2.71, 0.94], [-0.98, 8.76, 1.01], [-0.14, 2.72, 1.26], [0.64, 5.09, 1.42], [0.46, 7.26, 1.59], [1.5, 9.07, 1.63], [3.9, 1.29, 2.07], [0.42, 11.45, 2.14], [3.19, 4.76, 2.4], [1.39, 3.44, 2.52], [3.12, 10.98, 2.84], [3.11, 8.94, 2.92], [-0.88, 7.18, 3.25], [1.76, 7.19, 3.27], [0.08, 2.02, 3.6], [2.71, 2.06, 3.62], [-0.44, 11.61, 3.92], [-0.43, 9.55, 4.03], [3.1, 5.75, 4.21], [1.33, 4.57, 4.27], [2.25, 9.16, 4.78], [0.51, 7.96, 4.87], [3.99, 4.15, 5.12], [4.01, 2.11, 5.29], [0.89, 11.72, 5.59], [3.52, 11.68, 5.67], [-0.78, 6.52, 5.78], [1.88, 6.46, 5.88], [0.46, 4.78, 6.13], [0.48, 2.74, 6.34], [2.24, 10.22, 6.53], [0.49, 9.01, 6.63], [3.1, 2.34, 7.1], [1.36, 1.1, 7.19], [3.12, 8.6, 7.42], [3.15, 6.57, 7.6], [1.73, 4.89, 7.88], [4.39, 4.83, 7.96], [-1.6, 10.99, 8.08], [1.03, 10.94, 8.18], [-0.4, 9.23, 8.44], [-0.36, 7.19, 8.62], [3.1, 3.38, 8.83], [1.35, 2.16, 8.94], [2.32, 6.75, 9.51], [0.51, 5.6, 9.52], [4.03, 1.79, 9.67], [2.35, 11.06, 9.82], [0.93, 9.26, 10.16], [3.54, 9.33, 10.16], [1.84, 4.08, 10.47], [4.47, 4.2, 10.49], [0.45, 2.41, 10.74], [-1.21, 11.66, 10.91], [2.26, 7.88, 11.24], [0.48, 6.6, 11.33], [1.49, 11.23, 11.62], [-0.29, 10.02, 11.69], [1.76, 2.44, 12.5], [3.13, 4.1, 12.12], [3.22, 6.23, 12.34], [3.77, 8.7, 12.51], [4.4, 2.44, 12.5], [1.09, 8.56, 12.89], [-0.41, 6.97, 13.11], [1.41, 12.31, 13.34], [-0.18, 11.0, 13.49], [1.41, 4.76, 13.26], [3.95, 4.42, 14.13], [2.56, 10.64, 14.04], [2.44, 5.71, 14.76], [0.85, 7.09, 14.89], [0.39, 3.23, 14.1], [3.58, 7.43, 14.91], [0.06, 13.14, 14.98], [1.96, 9.05, 15.09], [2.7, 12.95, 15.05], [-1.13, 11.38, 15.17], [0.83, 4.61, 15.73], [0.72, 10.5, 15.98], [3.43, 9.88, 16.27], [3.22, 5.47, 16.55], [-0.37, 6.66, 16.63], [1.36, 12.81, 16.8], [4.5, 3.01, 17.08], [1.1, 8.23, 17.19], [1.93, 3.02, 17.45], [-0.52, 11.93, 17.52], [-0.32, 9.75, 17.75], [3.91, 7.96, 17.82], [3.22, 4.41, 18.31], [-0.18, 5.48, 18.24], [2.19, 12.19, 18.55], [-1.26, 13.57, 18.68], [2.33, 6.03, 19.1], [2.3, 8.07, 19.11], [1.0, 9.81, 19.4], [3.65, 9.82, 19.43], [1.76, 3.65, 19.81], [4.43, 3.6, 19.81], [0.57, 5.38, 20.14], [0.52, 7.44, 20.18], [2.3, 11.25, 20.36], [-1.18, 12.43, 20.37], [3.14, 7.85, 20.97], [-0.41, 9.02, 21.05], [1.46, 12.89, 21.28], [3.11, 3.57, 21.53], [-0.76, 5.29, 21.79], [0.88, 10.48, 21.88], [1.89, 5.34, 21.91], [3.54, 10.55, 22.02], [-0.34, 12.26, 22.26], [-0.38, 14.29, 22.49], [3.17, 6.8, 22.74], [-0.39, 8.0, 22.82], [2.28, 14.72, 23.39], [0.46, 4.57, 23.44], [2.22, 8.37, 23.58], [2.2, 10.44, 23.67], [-1.64, 12.21, 23.96], [1.02, 12.17, 23.98], [-0.88, 6.01, 24.36], [1.76, 6.0, 24.39], [0.47, 7.76, 24.7], [0.46, 9.8, 24.75], [2.36, 13.58, 25.1], [-1.12, 14.91, 25.23], [3.05, 10.27, 25.46], [-0.44, 11.44, 25.52], [-1.15, 7.89, 25.98], [3.11, 6.08, 26.04], [1.62, 15.24, 26.23], [0.82, 12.86, 26.33], [1.67, 7.59, 26.6], [-1.73, 12.85, 26.66], [7.88, 2.71, 0.95], [4.32, 8.76, 1.01], [5.16, 2.72, 1.26], [5.94, 5.09, 1.42], [5.76, 7.26, 1.59], [6.8, 9.07, 1.63], [9.2, 1.29, 2.07], [5.71, 11.46, 2.13], [8.49, 4.76, 2.4], [6.68, 3.44, 2.52], [8.41, 10.98, 2.84], [8.41, 8.94, 2.92], [4.41, 7.17, 3.25], [7.06, 7.18, 3.27], [5.38, 2.02, 3.6], [8.0, 2.06, 3.62], [4.86, 11.61, 3.92], [4.86, 9.55, 4.03], [8.4, 5.75, 4.21], [6.62, 4.57, 4.27], [7.55, 9.16, 4.78], [5.8, 7.96, 4.87], [9.28, 4.15, 5.12], [9.3, 2.11, 5.3], [6.19, 11.72, 5.57], [8.82, 11.69, 5.67], [4.51, 6.53, 5.79], [7.18, 6.46, 5.87], [5.76, 4.78, 6.13], [5.77, 2.74, 6.34], [7.54, 10.22, 6.52], [5.78, 9.01, 6.62], [8.4, 2.34, 7.12], [6.65, 1.12, 7.21], [8.43, 8.6, 7.42], [8.45, 6.56, 7.59], [7.02, 4.89, 7.88], [9.68, 4.82, 7.96], [3.69, 11.0, 8.09], [6.33, 10.96, 8.15], [4.9, 9.24, 8.43], [4.93, 7.21, 8.62], [8.37, 3.39, 8.85], [6.64, 2.17, 8.96], [7.6, 6.77, 9.48], [5.8, 5.61, 9.53], [9.31, 1.79, 9.7], [7.65, 11.06, 9.81], [6.22, 9.32, 10.13], [8.83, 9.32, 10.16], [7.1, 4.15, 10.47], [9.76, 4.18, 10.5], [5.75, 2.38, 10.81], [4.08, 11.73, 10.91], [7.57, 7.89, 11.21], [5.77, 6.63, 11.34], [6.73, 11.36, 11.58], [5.01, 10.11, 11.66], [7.28, 2.27, 12.18], [8.31, 4.09, 12.15], [8.26, 6.24, 12.35], [9.13, 8.55, 12.48], [9.75, 2.53, 12.59], [6.37, 8.71, 12.78], [4.93, 7.23, 13.08], [6.76, 12.34, 13.35], [5.1, 11.07, 13.48], [6.77, 4.31, 13.63], [9.46, 4.79, 13.88], [7.88, 10.64, 14.01], [7.68, 5.72, 14.78], [6.17, 7.22, 14.8], [5.49, 3.38, 15.04], [8.84, 7.47, 14.94], [5.38, 13.17, 14.99], [7.29, 9.07, 15.12], [7.97, 12.86, 15.12], [4.14, 11.41, 15.16], [6.07, 5.03, 15.96], [6.04, 10.58, 16.0], [8.7, 9.91, 16.32], [8.63, 5.37, 16.46], [4.95, 6.69, 16.63], [6.6, 12.79, 16.8], [9.73, 2.93, 17.29], [6.38, 8.25, 17.16], [7.2, 3.0, 17.37], [4.75, 11.95, 17.54], [4.95, 9.77, 17.76], [9.21, 7.92, 17.78], [8.51, 4.36, 18.26], [5.02, 5.57, 18.33], [7.51, 12.29, 18.53], [4.02, 13.57, 18.73], [7.63, 6.03, 19.04], [7.6, 8.07, 19.1], [6.3, 9.84, 19.38], [8.94, 9.81, 19.41], [7.06, 3.64, 19.77], [9.71, 3.65, 19.85], [5.88, 5.39, 20.13], [5.85, 7.46, 20.2], [7.61, 11.26, 20.34], [4.08, 12.44, 20.41], [8.44, 7.84, 20.96], [4.89, 9.03, 21.06], [6.76, 12.88, 21.27], [8.41, 3.57, 21.54], [4.54, 5.27, 21.76], [6.18, 10.49, 21.87], [7.19, 5.34, 21.9], [8.82, 10.56, 21.99], [4.96, 12.25, 22.28], [4.93, 14.28, 22.51], [8.47, 6.8, 22.75], [4.91, 7.99, 22.82], [7.58, 14.73, 23.4], [5.75, 4.57, 23.44], [7.51, 8.38, 23.58], [7.5, 10.44, 23.66], [3.66, 12.22, 23.97], [6.32, 12.17, 23.98], [4.42, 6.01, 24.35], [7.06, 6.0, 24.38], [5.76, 7.76, 24.7], [5.76, 9.8, 24.75], [7.65, 13.58, 25.1], [4.17, 14.91, 25.23], [8.35, 10.27, 25.46], [4.86, 11.44, 25.52], [4.15, 7.89, 25.98], [8.4, 6.08, 26.04], [6.92, 15.24, 26.23], [6.12, 12.86, 26.33], [6.96, 7.59, 26.6], [3.56, 12.85, 26.66], [1.09, 4.05, 16.5]], "top_of_the_easiest_route_A": [[2.01, 7.08, 0.16], [3.77, 0.3, 0.28], [0.46, 10.35, 0.44], [4.08, 4.26, 0.66], [-0.24, 14.4, 26.97], [3.11, 9.18, 27.17], [-0.56, 10.45, 27.31], [-0.64, 5.9, 27.46], [2.04, 5.28, 27.78], [1.98, 10.88, 27.85], [3.9, 4.42, 28.61], [-1.56, 14.29, 28.65], [0.79, 6.76, 28.68], [1.05, 13.99, 28.79], [-0.76, 8.33, 28.82], [2.59, 12.42, 28.95], [1.92, 8.63, 28.96], [0.41, 10.09, 28.98], [0.17, 5.19, 29.76], [-1.45, 10.94, 29.84], [7.3, 7.08, 0.16], [9.06, 0.3, 0.28], [5.76, 10.35, 0.44], [9.38, 4.26, 0.66], [5.06, 14.4, 26.97], [8.4, 9.18, 27.17], [4.74, 10.45, 27.31], [4.65, 5.9, 27.46], [7.33, 5.28, 27.78], [7.27, 10.88, 27.85], [9.2, 4.42, 28.61], [3.73, 14.29, 28.65], [6.08, 6.76, 28.68], [6.34, 13.99, 28.79], [4.54, 8.33, 28.82], [7.89, 12.42, 28.95], [7.22, 8.63, 28.96], [5.71, 10.09, 28.98], [5.46, 5.19, 29.76], [3.85, 10.94, 29.84], [2.59, 2.71, 0.94], [-0.98, 8.76, 1.0], [-0.14, 2.72, 1.26], [0.65, 5.1, 1.41], [0.47, 7.26, 1.6], [1.5, 9.07, 1.63], [3.9, 1.3, 2.07], [0.42, 11.46, 2.13], [3.2, 4.76, 2.4], [1.39, 3.45, 2.52], [3.12, 10.99, 2.84], [3.11, 8.94, 2.92], [-0.88, 7.18, 3.25], [1.77, 7.19, 3.27], [0.08, 2.02, 3.6], [2.71, 2.06, 3.62], [-0.43, 11.62, 3.93], [-0.43, 9.55, 4.03], [3.11, 5.75, 4.22], [1.33, 4.57, 4.27], [2.25, 9.17, 4.78], [0.52, 7.97, 4.88], [3.99, 4.15, 5.13], [4.02, 2.11, 5.31], [0.9, 11.73, 5.58], [3.53, 11.69, 5.67], [-0.77, 6.53, 5.79], [1.89, 6.46, 5.87], [0.47, 4.79, 6.14], [0.49, 2.75, 6.34], [2.26, 10.23, 6.53], [0.5, 9.02, 6.63], [3.13, 2.34, 7.13], [1.37, 1.12, 7.22], [3.14, 8.61, 7.41], [3.16, 6.57, 7.6], [1.74, 4.89, 7.88], [4.4, 4.83, 7.97], [-1.58, 11.0, 8.08], [1.05, 10.96, 8.17], [-0.39, 9.24, 8.44], [-0.36, 7.2, 8.63], [3.11, 3.39, 8.87], [1.38, 2.18, 8.98], [2.3, 6.79, 9.48], [0.52, 5.6, 9.53], [4.06, 1.8, 9.73], [2.38, 11.08, 9.82], [0.91, 9.29, 10.13], [3.54, 9.33, 10.16], [1.86, 4.17, 10.48], [4.51, 4.18, 10.5], [0.52, 2.41, 10.82], [-1.18, 11.71, 10.93], [2.24, 7.91, 11.22], [0.43, 6.6, 11.35], [1.52, 11.24, 11.62], [-0.28, 10.06, 11.68], [2.12, 2.29, 12.13], [3.16, 4.1, 12.15], [2.98, 6.26, 12.34], [3.77, 8.64, 12.49], [4.6, 2.6, 12.75], [1.04, 8.65, 12.82], [-0.46, 7.09, 13.1], [1.49, 12.34, 13.31], [-0.13, 11.05, 13.48], [1.61, 4.28, 13.58], [4.22, 4.9, 13.92], [2.63, 10.64, 13.99], [2.37, 5.74, 14.76], [0.86, 7.2, 14.8], [0.19, 3.4, 14.77], [3.54, 7.5, 14.94], [0.06, 13.18, 14.98], [2.0, 9.07, 15.05], [2.67, 12.87, 15.1], [-1.12, 11.41, 15.13], [0.8, 4.95, 15.89], [0.76, 10.56, 15.99], [3.44, 9.92, 16.29], [3.33, 5.39, 16.44], [-0.33, 6.65, 16.57], [1.33, 12.76, 16.78], [4.51, 2.97, 17.12], [1.11, 8.23, 17.17], [1.96, 2.98, 17.4], [-0.5, 11.92, 17.57], [-0.32, 9.74, 17.71], [3.94, 7.94, 17.78], [3.22, 4.39, 18.23], [-0.27, 5.55, 18.29], [2.27, 12.28, 18.54], [-1.26, 13.58, 18.66], [2.32, 6.04, 19.02], [2.33, 8.07, 19.05], [1.04, 9.85, 19.37], [3.68, 9.84, 19.42], [1.74, 3.69, 19.76], [4.4, 3.63, 19.8], [0.56, 5.4, 20.09], [0.57, 7.46, 20.18], [2.32, 11.24, 20.3], [-1.24, 12.48, 20.42], [3.17, 7.86, 20.94], [-0.39, 9.01, 21.04], [1.51, 12.88, 21.25], [3.09, 3.62, 21.49], [-0.75, 5.27, 21.75], [0.89, 10.49, 21.85], [1.9, 5.34, 21.89], [3.53, 10.62, 21.99], [-0.31, 12.25, 22.25], [-0.33, 14.28, 22.5], [3.18, 6.82, 22.72], [-0.38, 7.99, 22.81], [2.3, 14.71, 23.37], [0.46, 4.56, 23.43], [2.21, 8.38, 23.56], [2.19, 10.43, 23.66], [-1.62, 12.2, 23.95], [1.03, 12.17, 23.98], [-0.88, 6.01, 24.34], [1.76, 6.01, 24.37], [0.46, 7.75, 24.69], [0.46, 9.8, 24.74], [2.35, 13.6, 25.11], [-1.14, 14.92, 25.22], [3.05, 10.27, 25.46], [-0.44, 11.44, 25.52], [-1.14, 7.89, 25.97], [3.11, 6.08, 26.03], [1.61, 15.24, 26.21], [0.82, 12.86, 26.33], [1.68, 7.6, 26.59], [-1.73, 12.86, 26.64], [7.88, 2.71, 0.94], [4.32, 8.76, 1.01], [5.16, 2.72, 1.26], [5.94, 5.1, 1.4], [5.76, 7.26, 1.6], [6.8, 9.07, 1.62], [9.2, 1.3, 2.07], [5.71, 11.46, 2.13], [8.49, 4.76, 2.4], [6.69, 3.45, 2.52], [8.42, 10.99, 2.83], [8.41, 8.94, 2.92], [4.41, 7.18, 3.25], [7.06, 7.19, 3.27], [5.38, 2.02, 3.6], [8.01, 2.06, 3.62], [4.86, 11.62, 3.93], [4.87, 9.55, 4.03], [8.4, 5.75, 4.22], [6.63, 4.57, 4.27], [7.55, 9.17, 4.78], [5.81, 7.97, 4.88], [9.28, 4.15, 5.13], [9.31, 2.11, 5.31], [6.19, 11.73, 5.58], [8.83, 11.69, 5.67], [4.52, 6.53, 5.79], [7.18, 6.46, 5.87], [5.76, 4.79, 6.14], [5.78, 2.75, 6.34], [7.55, 10.23, 6.53], [5.79, 9.02, 6.63], [8.42, 2.34, 7.13], [6.67, 1.12, 7.22], [8.43, 8.61, 7.41], [8.45, 6.57, 7.6], [7.04, 4.89, 7.88], [9.7, 4.83, 7.97], [3.71, 11.0, 8.08], [6.34, 10.96, 8.17], [4.91, 9.24, 8.44], [4.93, 7.2, 8.63], [8.41, 3.39, 8.87], [6.67, 2.18, 8.98], [7.59, 6.79, 9.49], [5.82, 5.6, 9.53], [9.35, 1.8, 9.73], [7.67, 11.08, 9.82], [6.21, 9.29, 10.14], [8.84, 9.33, 10.16], [7.16, 4.16, 10.48], [9.81, 4.18, 10.5], [5.81, 2.41, 10.82], [4.11, 11.71, 10.93], [7.53, 7.91, 11.23], [5.72, 6.6, 11.35], [6.81, 11.24, 11.62], [5.02, 10.06, 11.68], [7.42, 2.29, 12.13], [8.46, 4.1, 12.15], [8.28, 6.26, 12.34], [9.06, 8.64, 12.49], [9.9, 2.6, 12.75], [6.34, 8.65, 12.82], [4.84, 7.09, 13.1], [6.77, 12.35, 13.31], [5.16, 11.05, 13.48], [6.9, 4.28, 13.58], [9.52, 4.89, 13.92], [7.92, 10.65, 13.99], [7.66, 5.74, 14.76], [6.15, 7.2, 14.8], [5.48, 3.41, 14.77], [8.83, 7.5, 14.94], [5.36, 13.18, 14.96], [7.3, 9.07, 15.04], [7.97, 12.88, 15.11], [4.18, 11.41, 15.14], [6.1, 4.95, 15.89], [6.06, 10.55, 15.98], [8.74, 9.92, 16.28], [8.62, 5.4, 16.45], [4.97, 6.65, 16.57], [6.64, 12.77, 16.78], [9.79, 3.0, 17.07], [6.41, 8.23, 17.17], [7.25, 2.96, 17.44], [4.77, 11.94, 17.5], [4.97, 9.75, 17.71], [9.22, 7.93, 17.78], [8.49, 4.39, 18.23], [5.03, 5.56, 18.3], [7.54, 12.22, 18.5], [4.02, 13.64, 18.58], [7.61, 6.02, 19.02], [7.61, 8.06, 19.05], [6.32, 9.82, 19.37], [8.97, 9.81, 19.41], [7.04, 3.66, 19.78], [9.7, 3.61, 19.77], [5.86, 5.39, 20.1], [5.86, 7.45, 20.2], [7.65, 11.21, 20.3], [4.31, 12.48, 20.32], [8.46, 7.84, 20.94], [4.92, 9.02, 21.02], [6.56, 12.89, 21.02], [8.42, 3.57, 21.5], [4.53, 5.29, 21.76], [6.19, 10.51, 21.86], [7.19, 5.34, 21.89], [8.84, 10.55, 21.99], [4.94, 12.22, 22.39], [4.94, 14.27, 22.51], [8.47, 6.8, 22.72], [4.9, 8.02, 22.82], [7.61, 14.67, 23.32], [5.76, 4.57, 23.41], [7.51, 8.37, 23.56], [7.52, 10.42, 23.65], [3.66, 12.21, 24.01], [6.33, 12.17, 23.94], [4.42, 6.01, 24.33], [7.06, 6.0, 24.38], [5.76, 7.76, 24.69], [5.76, 9.81, 24.73], [7.67, 13.6, 25.09], [4.16, 14.92, 25.23], [8.35, 10.28, 25.46], [4.86, 11.43, 25.55], [4.16, 7.89, 25.97], [8.4, 6.08, 26.03], [6.91, 15.24, 26.2], [6.13, 12.86, 26.3], [6.97, 7.6, 26.59], [3.56, 12.85, 26.66], [5.48, 12.74, 20.41]]}, "notes_on_the_results": {"doubts": ["For H as an interstitial, at the boundary: its lowest form also has Hf of the clean cell over 0.7 Å from any site, as when the guest pushes an atom aside or takes its place. The relaxed hops of its routes don't pass that form, so its barriers assume equilibrium between the forms, and leaving it may take more."]}, "run_times": ["search for forms and paths on the learned potential PET-MAD (313 atoms): 14,231 s on 16 vCPUs (AMD EPYC 9755).", "r²SCAN relaxations of forms, paths and saddles in the DFT code, 74 runs (313 atoms): 29 to 265 s each on one H100.", "search for forms and paths on the learned potential PET-MAD, 12 runs (241 to 313 atoms): 2 to 3,423 s each on 8 vCPUs (AMD EPYC, AMD EPYC 9755, Intel Xeon).", "r²SCAN single point, with a search for lower electronic states, in the DFT code, 26 runs (240 to 313 atoms): 26 to 51 s each on one H100.", "HSE06 stresses of the perfect crystal, for its lattice, in the DFT code (12 atoms): 42 s on 16 vCPUs (AMD EPYC).", "HSE06 single point, with a search for lower electronic states, in the DFT code, 8 runs (241 to 313 atoms): 80 to 146 s each on one H100.", "r²SCAN electronic permittivity of the perfect crystal (12 atoms): 29 s on 16 vCPUs (AMD EPYC).", "DD-PBE0 stresses of the perfect crystal, for its lattice, in the DFT code (12 atoms): 34 s on 16 vCPUs (AMD EPYC).", "DD-PBE0 single point, with a search for lower electronic states, in the DFT code, 8 runs (241 to 313 atoms): 93 to 186 s each on one H100.", "PBEsol stresses of the perfect crystal, for its lattice, in the DFT code (12 atoms): 10 s on 16 vCPUs (AMD EPYC).", "PBEsol single point, with a search for lower electronic states, in the DFT code, 8 runs (241 to 313 atoms): 18 to 39 s each on one H100.", "r²SCAN band edges of the perfect crystal (12 atoms): 5 s on 16 vCPUs (AMD EPYC).", "HSE06 band edges of the perfect crystal (12 atoms): 14 s on 16 vCPUs (AMD EPYC).", "DD-PBE0 band edges of the perfect crystal (12 atoms): 16 s on 16 vCPUs (AMD EPYC).", "PBEsol band edges of the perfect crystal (12 atoms): 4 s on 16 vCPUs (AMD EPYC).", "r²SCAN relaxations of forms, paths and saddles in the DFT code, 34 runs (241 atoms): 134 to 5,924 s each on 16 vCPUs (AMD EPYC 9755, Intel Xeon 6975P-C, Intel Xeon Platinum 8375C, Intel Xeon Platinum 8488C).", "HSE06 single point, with a search for lower electronic states, in the DFT code (240 atoms): 86 s on one H200.", "DD-PBE0 single point, with a search for lower electronic states, in the DFT code (240 atoms): 99 s on one H200.", "PBEsol single point, with a search for lower electronic states, in the DFT code (240 atoms): 21 s on one H200."]}